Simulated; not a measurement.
{"step": "Ru(dmbd)(CO)3* → Ru(dmbd)(CO)2* + CO*", "covered_by": "CH3CH(CH2)CH3*, 3 in the cell, or 1.9 a nm²", "abbreviations": {"CH3CH(CH2)CH3": "isobutyl, C4H9", "dmbd": "2,3-dimethylbutadiene, C6H10"}, "face": "RuAl(100)", "about": "Part of a network of reactions for the thermal atomic layer deposition of RuAl on itself. The slab was cut from the crystal at rev-vdW-DF2's lattice (a = 2.993 Å), and is 8.8 Å thick, with its lowest 57% of atoms held and Al outermost. In rev-vdW-DF2 it had the lowest surface energy of 8 endings of 5 low-index faces that aren't polar, each in its smallest cell, at chemical potentials midway between those of the film's equilibria with its two neighbouring solids. In rev-vdW-DF2's tests of this slab with Cl, CO and an adatom, a finer k-mesh than the energies' moved an energy of adsorption by up to 0.02 eV (0.9%), a wider cell (where the site was the same) by 0.02 eV (0.9%), and more held layers by 0.02 eV (1.2%), where the percentages are of those energies' mean size.", "method": "Plane-wave PAW DFT in our DFT code. rev-vdW-DF2 made the structures and vibrations, from starts that learned potentials proposed, and r²SCAN+rVV10, optB88-vdW and RPBE are single points on those structures. optB88-vdW is close kin to rev-vdW-DF2, so their agreement shows little. RPBE has no dispersion, so it binds large fragments too weakly, to the slab and to each other. A star marks what is adsorbed. Energies are electronic, with no zero-point energy unless they say so. PET-MAD ran with D3 dispersion. The slab is Al72Ru54, with its lowest 72 atoms held, in a cell of 1.61 nm² by 30 Å, with a dipole correction. Its k-mesh is 2×2 shifted for structures and 3×3 for energies, which are extrapolated from a Gaussian smearing of 0.2 eV. Each energy had a search for lower electronic states. rev-vdW-DF2's also tested for a magnet, and the other methods have spin only where it found one. In a bond or a structure the slab's atoms are marked (s) and the layer's (l), and z is from the slab's highest atom under the layer alone. Atoms count as bonded within 1.22 times the sum of their covalent radii plus 0.1 Å, and hollows of different stacking aren't told apart. Wavenumbers are with the slab held still, so by the reduced mass the stretch of a bond to one of its atoms is too low, by up to about half where that atom is much the lighter. The layer is held still too, so the stretch of a heavy atom's bond to one of its light atoms can be several times too low. The layer's copies are spectators, and whatever the equation names is added to them. Every structure has that same count, which stay whole on the slab but are arranged anew, and its energy is taken against the layer alone, as its own search arranged it, which needn't be the lowest way. What is added can squeeze the spectators into the rest of a small cell, which can cost more than on a wide face at this coverage. Only a metal atom that is added, bare or in a complex, may bond to spectators, and not if one of its ligands is their like. Any other bond to one counts as another species, and so as another step. Whether such a layer would form, or last at a process's temperature, isn't tested here. Each reactant and product is at its lowest found, in a cell of its own with the whole layer. But Ru(dmbd)(CO)3* was sought by landing the free molecule, so a lower form may lie behind a barrier. A path may pass through such a form, and the values still count from the given one.", "the_layer_alone_in_rev-vdW-DF2": {"copies_by_their_bonds": {"C to 1 Al": 3}}, "search": "The learned potential PET-MAD began 18 scans and 40 guesses with the bonds half made, tried tops in 160 further arrangements of the spectators, and refined the lowest. DFT tried 3 of its lowest paths, and a lower one may exist. Moves between sites, of the spectators too, are taken to be faster than the step.", "known_errors": ["Against 15 barriers of small molecules on Ru, Rh, Ir and NiAl, derived from measurements (three are those of functionals that match molecular beams, one of them RPBE), the mean absolute error was 0.41 eV (46% of the mean size) in rev-vdW-DF2, 0.50 (55%) in r²SCAN+rVV10, 0.35 (39%) in optB88-vdW and 0.16 (18%) in RPBE. On average rev-vdW-DF2 put the 7 from the gas 0.56 eV (77%) too low, the 5 splittings on the surface 0.29 eV (31%) too low and the 3 recombinations 0.28 eV (22%) too high. In rev-vdW-DF2, 29 differences between them of over 0.2 eV (0.87 on average) were 58% off, and 86% had the right sign. So rev-vdW-DF2 missed our pass mark (0.2 eV and 25%, with differences under 50% off and 85% right in sign). RPBE met it. Trends between faces are barely tested. No measured case had a halogen, a precursor or a large ligand, or was on Mo or a silicide.", "In all 26 whole reactions that were checked against tabulated enthalpies (of metal halides, carbonyls and RuO₄), all four methods put the way from the gaseous precursor to the film too far uphill, by a mean 1.6 to 1.9 eV a molecule (47% to 57% of the mean size). Their spread doesn't show this error, and how it's shared among the steps is unknown.", "That check is of clean faces. Among spectators only two values were checked, water's binding among O on Ru and CO's barrier to burning among O on Rh (with 0.44 of a layer, against the measured 0.5), and the mean absolute error was 0.18 eV (20% of the mean size) in rev-vdW-DF2, 0.33 (37%) in r²SCAN+rVV10, 0.18 (21%) in optB88-vdW and 0.27 (30%) in RPBE. These are too few for a pass.", "A lower arrangement may exist. A fragment that is no step's reactant has seldom had such a start.", "Of 161 random states and tops on covered faces, a search twice as long from another seed found one lower by over 0.1 eV for 29 (18%), by 1.12 eV at most, and only a higher one for 25. It found one for 1 of the 2 that had none.", "In 14 random cases with no spin in the narrower cells, VASP's r²SCAN+rVV10 gave the saddles' heights over their two ends within 0.008 eV of this program's on average (1.0% of their mean size), and 0.04 eV at worst."], "outcome": "The top is a saddle that was converged on DFT's forces, with a negative curvature along its mode. DFT relaxations from its two sides gave the structures before and after it. Those could stop at 0.05 eV/Å, so either may be a shelf and no true minimum.", "top_above_the_reactants_eV": {"covered": {"rev-vdW-DF2": 0.57, "r²SCAN+rVV10": 0.62, "optB88-vdW": 0.62, "RPBE": 0.74, "range": "0.17 eV, 27% of their mean size (0.05 eV without RPBE)"}, "clean": {"rev-vdW-DF2": 0.83, "r²SCAN+rVV10": 0.89, "optB88-vdW": 0.89, "RPBE": 0.96}}, "top_above_the_free_molecule_eV": {"covered": {"rev-vdW-DF2": -0.89, "r²SCAN+rVV10": -0.8, "optB88-vdW": -1.11, "RPBE": 1.16, "range": "2.27 eV, 229% of their mean size (0.31 eV without RPBE)", "signs": "differ, but only by RPBE's"}, "clean": {"rev-vdW-DF2": -0.57, "r²SCAN+rVV10": -0.5, "optB88-vdW": -0.7, "RPBE": 1.1}}, "rise_of_the_top_from_the_clean_face_eV": {"rev-vdW-DF2": -0.32, "r²SCAN+rVV10": -0.31, "optB88-vdW": -0.41, "RPBE": 0.06, "range": "0.47 eV, 171% of their mean size (0.10 eV without RPBE)", "signs": "differ, but only by RPBE's"}, "rates": {"about": "By transition-state theory, at kT/h over the highest in free energy of the top and the two sides, with no tunnelling, diffusion or count of equivalent paths. Where two fragments meet, a constant is per site, and is to be multiplied by both coverages. The adsorbate's atoms vibrate harmonically on a rigid slab, with imaginary modes and those under 50 cm⁻¹ raised to that, which understates the entropy of what is loosely bound. They leave out the layer's own vibrations and the entropy of its arrangements. The products apart have no energy here, so no rise to them is counted.", "°C": [200, 300, 400], "forward": {"rev-vdW-DF2_zero_point_change_to_the_top_eV": -0.05, "rev-vdW-DF2_prefactor_over_the_top_at_300_°C_per_s": "3.3e+12", "log10_rate_constant_per_s": {"rev-vdW-DF2": [7.0, 8.0, 8.7], "r²SCAN+rVV10": [6.5, 7.6, 8.3], "optB88-vdW": [6.4, 7.5, 8.3], "RPBE": [5.2, 6.5, 7.4], "range": [1.8, 1.5, 1.3], "range_without_RPBE": [0.6, 0.5, 0.4]}}, "from_the_gas": {"about": "Of an ideal gas that is trapped at every collision, and then either leaves or takes this step, on 15 sites a nm². It assumes a free way to where the path begins, which may be a ready hole in the layer, so the real chance may be orders of magnitude lower.", "collisions_per_site_and_s_at_10_Pa": [4900.0, 4500.0, 4100.0], "log10_chance_per_collision_if_the_way_in_is_free": {"rev-vdW-DF2": [0.0, -0.1, -0.6], "r²SCAN+rVV10": [0.0, -0.3, -1.1], "optB88-vdW": [0.0, 0.0, 0.0], "RPBE": [-19.5, -17.3, -15.8], "range": [19.5, 17.3, 15.8], "range_without_RPBE": [0.0, 0.3, 1.1]}}}, "in_rev-vdW-DF2": {"apart": {"Ru(dmbd)(CO)3*": "Ru to 1 Al; C to 1 Al (×2); O to 1 Al (×2)"}, "along_the_path": {"before": {"eV_against_the_top_on_the_structures_mesh": -0.39, "parting_Ru1–C18_Å": 2.08, "bonded": "C to 1 Al; O to 1 Al (×2)"}, "top": {"eV_against_the_top_on_the_structures_mesh": 0.0, "parting_Ru1–C18_Å": 2.66, "bonded": "Ru to 1 Al; C to 3 Al and 1 Ru; O to 1 Al (×2)"}, "after": {"eV_against_the_top_on_the_structures_mesh": -0.38, "parting_Ru1–C18_Å": 3.88, "bonded": "Ru to 2 Al; C to 1 Al; C to 2 Al and 1 Ru; O to 1 Al (×2)"}}, "at_the_top": {"bonds_to_the_slab_Å": {"Ru1–Al(s)": [2.64], "C18–Al(s)": [1.96, 2.36, 2.41], "C18–Ru(s)": [2.33], "O19–Al(s)": [1.83], "O21–Al(s)": [2.03]}, "own_bonds_Å": {"Ru1–C2": 2.22, "Ru1–C5": 2.23, "C2–C5": 1.45, "C5–C6": 1.5, "Ru1–C10": 2.19, "C5–C10": 1.43, "Ru1–C11": 2.19, "C10–C11": 1.45, "C10–C14": 1.5, "C18–O19": 1.35, "Ru1–C20": 1.84, "C20–O21": 1.21, "Ru1–C22": 1.93, "C22–O23": 1.16}, "bader_charge_e": -2.57, "bader_charges_e": {"Ru1": 0.41, "C2": -0.19, "C5": -0.07, "C6": 0.04, "C10": -0.08, "C11": -0.21, "C14": 0.04, "C18": -0.38, "O19": -1.3, "C20": 0.71, "O21": -1.31, "C22": 0.93, "O23": -1.13}, "work_function_eV": {"the_layer_alone": 3.75, "with_it": 3.77}, "wavenumbers_cm-1": "7 41 44 65 73 86 95 110 141 153 166 177 189 200 229 251 277 315 343 377 415 430 441 448 460 482 487 513 522 536 558 585 596 715 721 779 859 884 917 977 983 1005 1017 1019 1025 1170 1235 1307 1361 1367 1402 1410 1424 1435 1439 1445 1461 1676 1965 2870 2926 2935 2940 2995 2997 3018 3026 3032 3058", "to_the_nearest_spectators_Å": ["H13–H(l) 2.37", "O21–H(l) 2.68", "C2–H(l) 2.96"], "structure_Å": "Ru1 0.00 0.00 2.62; C2 1.63 -1.51 2.71; H3 1.43 -2.32 1.99; H4 2.68 -1.22 2.76; C5 0.91 -1.54 3.96; C6 1.61 -1.30 5.27; H7 1.88 -2.27 5.73; H8 2.55 -0.75 5.10; H9 1.00 -0.74 5.99; C10 -0.51 -1.73 3.87; C11 -1.01 -1.94 2.53; H12 -0.51 -2.67 1.88; H13 -2.11 -1.98 2.45; C14 -1.42 -1.73 5.06; H15 -2.45 -1.50 4.75; H16 -1.43 -2.72 5.54; H17 -1.12 -1.00 5.83; C18 0.47 1.89 0.82; O19 0.01 3.02 1.39; C20 -1.51 1.01 2.32; O21 -2.42 1.63 1.82; C22 1.13 1.38 3.34; O23 1.87 2.13 3.82; Al(s) -0.09 -0.31 0.01; Ru(s) -0.11 1.75 -1.44; Al(s) -0.14 3.94 -0.18; Al(s) 2.14 1.74 -0.20; Al(s) -2.32 1.79 -0.21; H(l) -3.72 -3.71 2.32; H(l) -4.19 1.60 3.83; H(l) 3.56 -3.72 2.34"}}, "notes": ["Ru(dmbd)(CO)3* is bound differently on the clean face (Ru to 1 Al; C to 1 Al; O to 1 Al (×2)), so the two faces' values are of unlike states.", "In RPBE the reactant lies above the free molecule at this structure, so barriers and rates from that state mean little there."], "doubts": ["The barrier to getting through the layer from the gas has no estimate here, and may be what limits this step.", "Some of these results are doubtful; see the notes after them."], "notes_on_the_results": {"doubts": ["On a rigid slab the saddle has no imaginary mode, so its lowest one is left out of the rates."]}, "run_times": ["a search for a fragment's layers with the learned potential PET-MAD (269 atoms): 10,760 s on 16 vCPUs (AMD EPYC).", "anneals by molecular dynamics, and relaxations with a learned potential, and not DFT (165 atoms): 103 s on one shared H100.", "relaxations with a learned potential, and not DFT (165 atoms): 2 s on one shared H100.", "rev-vdW-DF2 relaxation of a slab in our DFT code, 4 runs (165 atoms): 365 to 1,271 s each on 16 vCPUs (AMD EPYC, Intel Xeon).", "rev-vdW-DF2 single point on a slab in our DFT code, with a search for lower electronic states, 4 runs (165 to 188 atoms): 59 to 454 s each on 16 vCPUs (AMD EPYC, Intel Xeon).", "a search for a fragment's poses with the learned potential PET-MAD (149 atoms): 1,416 s on 16 vCPUs (AMD EPYC).", "a search for a step's saddles with the learned potential PET-MAD, 2 runs (149 to 188 atoms): 5,298 to 7,047 s each on 16 vCPUs (AMD EPYC).", "a search for a fragment's poses among spectators with the learned potential PET-MAD (188 atoms): 742 s on 16 vCPUs (AMD EPYC).", "rev-vdW-DF2 search for a saddle and its ends in our DFT code, with the learned potential PET-MAD choosing the steps (188 atoms): 6,439 s on 16 vCPUs (Intel Xeon).", "r²SCAN+rVV10 single point on a slab in our DFT code, with a search for lower electronic states, 2 runs (165 to 188 atoms): 308 to 468 s each on 16 vCPUs (AMD EPYC, Intel Xeon).", "optB88-vdW single point on a slab in our DFT code, with a search for lower electronic states, 2 runs (165 to 188 atoms): 137 to 361 s each on 16 vCPUs (AMD EPYC, Intel Xeon).", "RPBE single point on a slab in our DFT code, with a search for lower electronic states, 2 runs (165 to 188 atoms): 91 to 129 s each on 16 vCPUs (AMD EPYC, Intel Xeon).", "rev-vdW-DF2 force constants of an adsorbate by finite differences in our DFT code, 4 runs (188 atoms): 1,102 to 1,620 s each on 16 vCPUs (AMD EPYC, Intel Xeon)."]}